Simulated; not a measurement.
{"formula": "CaSe", "space_group": "Fm-3m", "property": "the elastic constants, and the bulk, shear and Young's moduli", "method": {"name": "small strains, starting from the crystal as relaxed in LDA", "program": "our DFT code", "run_in": "LDA", "as_run": ["Our DFT code strained the relaxed crystal, in LDA."], "in_general": "The cell is strained slightly along each independent direction, its atoms are relaxed, and the elastic constants are read from the stresses, in the ground state's own method and magnetic order. The moduli are Hill's means for a dense polycrystal at 0 K. They say how a perfect crystal gives at first, and nothing of when it yields or breaks. Our DFT code, VASP or ABINIT gives the forces and stresses, and our own scripts fit the constants to them. Outside our DFT code they also relax the atoms, and they correct VASP's stress for its cutoff."}, "notes": ["Our DFT code strained the relaxed crystal, in LDA."], "values": {"bulk_modulus_in_GPa": 57, "shear_modulus_in_GPa": 38, "Young's_modulus_in_GPa": 93}, "structure": {"cell": {"a": 5.792}, "sites": [["Ca", "4a", 0, 0, 0], ["Se", "4b", 0.5, 0.5, 0.5]], "relaxed_in": "LDA", "starting_structure": "a measured one from the Crystallography Open Database"}, "notes_on_the_results": {"notes": ["Elastic constants in GPa (atoms relaxed under strains of about 1%): C₁₁ = 133, C₁₂ = 19.5, C₄₄ = 28.8.", "A polycrystal, by Hill's mean: bulk modulus 57.3 GPa, shear modulus 37.9 GPa, Young's modulus 93.1 GPa, Poisson's ratio 0.23."]}, "run_times": {"this_calculation": ["Our DFT code, LDA relaxation in a fixed cell for the elastic constants, 2 runs (2 atoms, 7×7×7 k-mesh, 1 step): 1 s each on 4 vCPUs (Intel Xeon)."]}}